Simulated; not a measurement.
{"material": "amorphous In₄₅Sn₂₄Ga₂₁Ge₁₀ oxide", "family": "amorphous oxide semiconductors", "design": {"base": "In", "second": "Ge", "second_percent": 10, "third": "Ga", "third_percent": 21, "fourth": "Sn", "fourth_percent": 24}, "nominal_atomic_percent": {"Ga": 7.87, "Ge": 3.75, "In": 16.85, "O": 62.55, "Sn": 8.99}, "method": "The learned potential PET-MAD-S 1.6 cooled 6 melts of about 100 atoms (starting temperature 3400 to 4000 K) at 74 to 88 K/ps, with its pressure corrected to DFT's, to 45% of their starting temperature, and then to 300 K in a few ps. r²SCAN+rVV10 then relaxed each glass's atoms and volume at 0 K. Springs kept the hot anions from pairing. So fast a quench leaves more disorder than a real glass has, and the composition may really crystallise or unmix. VASP then calculated the cells in r²SCAN+rVV10 at one k-point, without spin. A cell counts as relaxed if no force is over 0.15 eV/Å. A learned potential proposes how the ions follow a strain or a field, and directions in which it slides are pinned. That can leave one cell's modulus a fifth too high. The moduli are Voigt's averages, an upper bound. Neighbours are counted within 1.32 times the cation's usual distance to its three nearest anions, and their means are over the cations. The mean bond length averages each kind of bond's median. The formation energy is from the elements' crystals and molecules, whose runs had their own cutoff and k-meshes, with no correction. The electrons' responses are plain r²SCAN's. ε∞ is from our DFT code, by perturbation theory on a 3×3×3 mesh, with the cells as VASP had relaxed them. The ions' part of κ is VASP's, with Born charges from a finite field at one k-point. The spectrum is VASP's, of independent electrons on a 3×3×3 mesh, with the empty bands raised by HSE06's shift. Tauc's line is fitted where α is 30,000 to 200,000 per cm, and no gap is given where it ends well below the cells' lowest transitions. The index is at 633 nm, from our DFT code's ε∞, with that spectrum's dispersion.", "check_against_measurements": {"summary": "Against measurements on dense films and bulk glasses of oxides and oxynitrides, this method's mean error, and its root-mean-square error in a change, were: density 1% low and 5% (45 cases); Young's modulus 18% low and 21% (29 cases); index 1% high and 3% (34 cases); dielectric constant κ 3% low and 37% (76 cases); Tauc gap 13% low and 23% (31 cases, and 1 with no value). Over amorphous materials of all sorts, they were 1% high and 2% for 50 bond lengths, and 1% high and 13% for 53 coordination numbers. No formation energy or thermal conductivity was compared. Those cases had ε∞ from VASP's finite field at one k-point, so the index and κ with our DFT code's ε∞ haven't been compared with measurements.", "properties": {"density": {"bar": "met", "least_change_taken_as_resolved": "12%"}, "Young's modulus": {"bar": "missed, with an error in a change of 21% (23% among films), against a bar of 11% and 64% for predicting no change", "least_change_taken_as_resolved": "26%"}, "refractive index": {"bar": "missed, with an error in a change of 4.1% among films, against a bar of 3.5% and 19% for predicting no change", "least_change_taken_as_resolved": "7%"}, "dielectric constant κ": {"bar": "missed, with an error in a change of 37% (45% among films), against a bar of 15% and 90% for predicting no change", "least_change_taken_as_resolved": "57%"}, "mean bond length": {"bar": "missed, with an error in a change of 2.7% among films, against a bar of 2% and 22% for predicting no change", "least_change_taken_as_resolved": "4%"}, "mean coordination number": {"bar": "missed, with an error in a change of 13% (15% among films), against a bar of 10% and 69% for predicting no change", "least_change_taken_as_resolved": "17%"}}}, "density_g_per_cm3": {"mean": 6.316, "standard_error": 0.047, "cells": 6}, "youngs_modulus_gpa": {"mean": 107.165, "standard_error": 2.094, "cells": 6}, "refractive_index": {"mean": 2.086, "standard_error": 0.006, "cells": 4}, "static_dielectric_constant": {"mean": 14.371, "standard_error": 0.527, "cells": 4}, "mean_coordination": {"mean": 5.455, "standard_error": 0.061, "cells": 6}, "mean_bond_length_angstrom": {"mean": 2.059, "standard_error": 0.004, "cells": 6}, "formation_energy_ev_per_atom": {"mean": -1.821, "standard_error": 0.008, "cells": 6}, "reuss_lower_bound_on_youngs_modulus_gpa": 94.171, "neighbours": {"Ga": {"O": {"number": 4.745, "median_distance_angstrom": 1.903}}, "Ge": {"O": {"number": 4.545, "median_distance_angstrom": 1.794}}, "In": {"O": {"number": 5.802, "median_distance_angstrom": 2.165}}, "O": {"Ga": {"number": 0.596, "median_distance_angstrom": 1.903}, "Ge": {"number": 0.267, "median_distance_angstrom": 1.794}, "In": {"number": 1.567, "median_distance_angstrom": 2.165}, "Sn": {"number": 0.837, "median_distance_angstrom": 2.055}}, "Sn": {"O": {"number": 5.796, "median_distance_angstrom": 2.055}}}, "notes_on_the_results": {"remarks": ["HSE06's highest filled and lowest empty levels at Γ, which may be a defect's, lie 2.69, 2.47, 2.56, 2.11 eV apart in the cells. It puts the six levels on each side of the gap 1.13 eV further apart, on average, than r²SCAN does.", "No Tauc gap is given, since the fitted line ends below the cells' lowest transitions.", "The cells' own indices are 2.081, 2.070, 2.100, 2.091, and those cells' mean density is 6.318 g/cm³."]}, "run_times": ["r²SCAN response to a field in our DFT code, 4 runs (96 to 104 atoms): 25 to 33 s each on one H100."]}